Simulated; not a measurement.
{"formula": "Sm3Ru2Ge4", "space_group": "C2/m", "property": "plasma frequency and Fermi velocity", "method": {"name": "r²SCAN", "program": "Our DFT code and BoltzTraP2 26.3.1", "known_error": "In our tests on 28 metals, its plasma frequencies missed the measured ones by 13% in the median and were mostly too high, most of all in the magnets Fe and FeSn, at 1.7 and 2.6 times the measured."}, "notes": ["BoltzTraP2 interpolated the bands from 349 irreducible k-points. The sums over the Fermi surface are at 300 K, without spin–orbit coupling. The plasma frequency is Drude's, unscreened. All electrons are taken to have one mean free path λ, which isn't calculated. Correlations that make electrons heavier are left out.", "The remaining notes are on the crystal's structure and ground state.", "Sm is calculated as trivalent, with its 4f electrons held in the core, so their moment and levels are left out. Its PAW file is pslibrary's, regenerated with an added f projector that was set by agreement with VASP."], "values": {"plasma_frequency_eV": 2.7, "rms_fermi_velocity_1e5_m_per_s": 3.71, "resistivity_times_mean_free_path_1e-16_ohm_m2": 26.4, "lowest_plasma_frequency_eV": 1.88, "highest_plasma_frequency_eV": 3.09, "resistivity_times_mean_free_path_along_best_axis_1e-16_ohm_m2": 20.8, "resistivity_times_mean_free_path_along_worst_axis_1e-16_ohm_m2": 49.9}, "structure": {"cell": {"a": 10.961, "b": 4.334, "c": 8.266, "beta": 109.23}, "sites": [["Sm", "2a", 0, 0, 0], ["Sm", "4i", 0.38, 0, 0.3033], ["Ru", "4i", 0.3144, 0, 0.6389], ["Ge", "4i", 0.1003, 0, 0.4028], ["Ge", "4i", 0.2876, 0, 0.9195]], "relaxed_in": "r²SCAN", "starting_structure": "a calculated one from the Materials Project"}, "ground_state": {"method": "r²SCAN", "program": "our DFT code", "energy_above_hull_meV_per_atom": 19, "magnetic_order_without_4f_moments": "none"}, "notes_on_the_results": {"notes": ["The plasma frequency is 3.09 eV at 14° from a, 2.96 along b and 1.88 at 14° from the normal to the ab plane, with a root mean square of 2.70. On their own k-mesh, these sums have 0.42 states per eV and atom at the Fermi level.", "The resistivity times λ is 20.8 × 10⁻¹⁶ Ω m² at 13° from a, 22.1 along b and 49.9 at 13° from the normal to the ab plane, with a harmonic mean of 26.4."]}, "run_times": {"this_property": ["Our DFT code, r²SCAN single point with band energies, 3 runs (9 atoms, 240 k-points): from 9 s (bands at 134 k-points) to 16 s (bands at 349 k-points) on 16 vCPUs (AMD EPYC), summing to 39 s.", "BoltzTraP2, band interpolation and Boltzmann transport, 2 runs (9 atoms, 5 bands): 5 s (134 irreducible k-points) and 5 s (349 irreducible k-points) on 4 vCPUs (AMD EPYC).", "Together these used 11 vCPU-minutes."]}}